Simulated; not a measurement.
{"formula": "Nb2Ru3Ge2", "space_group": "R3m", "property": "second-order optical susceptibility", "method": {"name": "r²SCAN perturbation theory to third order, for the electrons at low frequency with the ions held", "program": "The DFT code, with our own scripts for the figures over directions", "known_error": "The error of these figures isn't known, since our tests against measurement counted no such run."}, "notes": ["The response has local fields but no excitons, and keeps r²SCAN's own gap, which is about 0.3 eV on its k-mesh, though a mesh can miss the band edges.", "The remaining notes are on the crystal's structure and ground state.", "In an intermetallic compound, boride, carbide or silicide of a transition metal, the gap in r²SCAN can be too wide as well as too narrow."], "caution": "Some of these results are doubtful; see the notes after them.", "structure": {"cell": {"a": 4.29, "c": 20.887}, "sites": [["Nb", "3a", 0, 0, 0], ["Nb", "3a", 0, 0, 0.4899], ["Ru", "3a", 0, 0, 0.1223], ["Ru", "3a", 0, 0, 0.6185], ["Ru", "3a", 0, 0, 0.8713], ["Ge", "3a", 0, 0, 0.2527], ["Ge", "3a", 0, 0, 0.7411]], "relaxed_in": "r²SCAN", "starting_structure": "a calculated one from the Open Quantum Materials Database"}, "values": {"powder_d_pm_per_V": null, "largest_d_with_pump_and_harmonic_polarised_alike_pm_per_V": null}, "ground_state": {"method": "r²SCAN", "program": "dft", "energy_above_hull_meV_per_atom": 0, "magnetic_order": "none"}, "notes_on_the_results": {"notes": ["This run failed a check, so its figures are only in these notes, as calculated, and aren't given as values. In r²SCAN the gap is only 0.27 eV, under our limit of 0.3 eV, below which a response of third order may be far off.", "d = χ⁽²⁾/2 in pm/V, with x along a and z along c: d₃₃ = +280, d₂₂ = +26.2, d₃₁ = −6.70, and symmetry gives the rest.", "Kurtz and Perry's root mean square over orientations, as for a powder, is 119 pm/V. With the pump and its harmonic polarised alike, d reaches 280 pm/V, along c.", "The electrons' refractive index at low frequency is 5.276 for light polarised across c and 5.168 along it. Miller's ratio, the powder's d over the cube of the mean susceptibility of 26.5, is 0.006 pm/V. The run bounds its own numerical error at 0.38 pm/V in an entry of d."]}, "run_times": {"this_property": ["r²SCAN DFPT Raman tensors and χ⁽²⁾ with their ground state (7 atoms, 6×6×6 k-mesh, 11×11×11 k-mesh for the density and further k-points of its own for the field's response): 2.0 min on 16 vCPUs (AMD EPYC)."]}}